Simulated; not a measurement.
{"formula": "CoIn2", "space_group": "P4/mmm", "property": "orbital make-up of the electronic states", "method": {"name": "r²SCAN, with Löwdin's projections of the states", "program": "our DFT code", "known_error": "In our tests on 61 crystals, our DFT code and VASP agreed within 0.05 eV on a centre and 1 point on a share nine times in ten, but another choice of orbitals often changes a share by 10 to 60% of itself, and typically moves a centre by 0.1 eV, or by 0.3 for an early metal's d and 0.7 for a metal's p."}, "notes": ["Our DFT code projects the states on free atoms' orbitals, made orthogonal by Löwdin's method, and our own script averages over energy, so counts and shares are approximate.", "A shell's centre is the mean energy of the middle 80% of its filled states, over all its element's atoms, and its marks are the means around their 10% and 90% points. Its count includes its share of the bonds, so a formally empty shell has one too.", "Energies are from the Fermi level, and states are counted down to −12 eV, or −17 for In 5s and In 5p. A shell may have gaps between its marks, so its centre is a mean and needn't be a level. Weight in a distant band can pull a mark far out, and the centre too.", "Densities of states are of both spins, and are converged to about 5%, except beside narrow peaks and in dips. Those at the Fermi level are averaged over about 0.1 eV, so beside a steep edge they take in its tail.", "The rest of the states lies in shells that aren't named, such as most elements' outer s, or in no orbital, as between the atoms. Most metals' empty p shells aren't projected on, so their neighbours' counts and shares take in part of that weight.", "These states are calculated without spin–orbit coupling, which would split In 5p.", "The remaining notes are on the crystal's structure and ground state.", "r²SCAN puts the magnetic metals Cr, Fe and Co too low in energy beside many of their compounds, so one that has been made can seem unstable, most of all where that element is among its competing phases.", "r²SCAN can give a metal moments that are too large, or that the real one lacks, and can choose the wrong order."], "caution": "The crystal's structure or ground state is in some doubt; see the notes after the results.", "structure": {"cell": {"a": 4.469, "c": 2.933}, "sites": [["Co", "1a", 0, 0, 0], ["In", "2e", 0, 0.5, 0.5]], "relaxed_in": "r²SCAN", "starting_structure": "a calculated one from the Alexandria database"}, "values": {"filled_shells": {"Co 3d": {"electrons_per_atom": 8.0, "centre_eV": -1.95, "lower_mark_eV": -3.4, "upper_mark_eV": -0.8}, "In 5s": {"electrons_per_atom": 1.1, "centre_eV": -6.25, "lower_mark_eV": -9.3, "upper_mark_eV": -2.9}, "In 5p": {"electrons_per_atom": 2.1, "centre_eV": -3.74, "lower_mark_eV": -8.0, "upper_mark_eV": -1.1}}, "states_at_the_fermi_level_per_eV_per_atom": 0.83, "mean_states_per_eV_per_atom_in_ranges_from_the_fermi_level": {"−1.5 to 0 eV": 0.89, "−0.3 to 0 eV": 0.69, "0 to 0.3 eV": 0.72, "0 to 1.5 eV": 0.52}, "shares_at_the_fermi_level_percent": {"Co 3d": 67, "In 5p": 27, "In 5s": 2, "the rest": 3}, "states_at_the_fermi_level_per_eV_per_atom_of_its_element": {"Co 3d": 1.67, "In 5s": 0.029, "In 5p": 0.34}}, "ground_state": {"method": "r²SCAN", "program": "our DFT code", "energy_above_hull_meV_per_atom": 53, "magnetic_order": "ferrimagnetic", "kind_of_order_is_decided_in_this_method": false}, "notes_on_the_results": {"notes": ["Within 1.5 eV of the Fermi level the density of states, per eV and atom and averaged over about 0.1 eV, is highest (2.39) at −1.25 eV. It stays above half of that from −1.78 to −1.02 eV, which reaches beyond those 1.5 eV. Within 1.5 eV of the Fermi level it is lowest (0.11) at −0.75 eV.", "The remaining notes are on the crystal's structure and ground state.", "The crystal's relaxation moved far from the starting structure.", "The crystal's relaxation began in space group I4/mcm with 6 atoms in the primitive cell, and ended within 0.03 Å of the higher symmetry of space group P4/mmm."]}, "run_times": {"this_property": ["Our DFT code, r²SCAN single point with density of states, 2 runs (6 atoms, 15×15×15 k-mesh for the density of states, spin-polarised): 40 s (8×8×8 k-mesh) and 2.9 min (13×13×13 k-mesh) on 16 vCPUs."]}}